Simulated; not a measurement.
{"formula": "Hf5Fe4Ir", "space_group": "P4/mmm", "property": "relaxed structure and formation energy", "method": {"name": "r²SCAN", "program": "our DFT code", "known_error": "On magnetic metals in our tests, it missed measured formation enthalpies by 0.08 eV per atom and volumes by 2% on average. Its competing phases and elements may have used any of our builds. Put on one zero, their energies agreed within 0.13 meV per atom in nine of ten, but about one magnetic run in fifty ended in another state."}, "notes": ["A learned potential took the relaxation's first steps, and DFT finished it. No distortion of lower symmetry was looked for, except any that an order of spins or orbitals brings, so the crystal may be unstable against one.", "The values with spin–orbit coupling rest on a further run, with no atom moved and the spins started along c. All the others leave it out. In our tests on six compounds, our DFT code and VASP differed by 0.01 eV per atom on average in the coupling's effect on the formation energy.", "The hull is built from a list of measured and predicted phases of these elements, in the same method. Most of those were relaxed by a learned potential and then loosely by DFT, which in a few left the potential's cell as it was.", "In our tests the cohesive energies of 22 transition metals missed by 0.4 eV per atom on average, and a compound carries its elements' errors in proportion.", "The states at the Fermi level are averaged over about 0.1 eV.", "A label such as Hf1 counts that element's sites, in the structure's order.", "The formation energy is relative to hcp Hf, ferromagnetic bcc Fe and fcc Ir.", "Our list of phases has no other structure of this formula, so none was compared.", "r²SCAN puts the magnetic metals Cr, Fe and Co too low in energy beside many of their compounds, so one that has been made can seem unstable, most of all where that element is among its competing phases. In our tests, the formation energies of CoSb, Co₂P, Zr₂Co, HfCo₂, FeGe, FeSi and Cr₃Si lay about 0.1 to 0.2 eV per atom above measured ones, but those of Pt's alloys with Cr or Fe (CrPt₃, FePt, FePt₃ and Fe₃Pt) lay about as far below.", "r²SCAN can give a metal moments that are too large, or that the real one lacks, and can choose the wrong order."], "caution": "Some of these results are doubtful; see the notes after them.", "values": {"formation_energy_eV_per_atom": -0.32, "energy_above_hull_meV_per_atom": 77, "cohesive_energy_eV_per_atom": 6.08, "band_gap_eV": 0.0, "states_at_fermi_level_per_eV_per_atom": 0.34, "unenhanced_sommerfeld_coefficient_mJ_per_K2_per_mol_of_atoms": 0.81, "density_g_per_cm3": 13.67, "volume_Å3_per_atom": 15.89, "magnetic_order": "antiferromagnetic", "kind_of_order_is_decided_in_this_method": true, "net_moment_μB_per_formula_unit": 0.0, "formation_energy_with_spin_orbit_eV_per_atom": -0.331, "band_gap_with_spin_orbit_eV": 0.0, "states_at_fermi_level_with_spin_orbit_per_eV_per_atom": 0.35, "dimensions_of_bonding": 3, "is_polar": false, "nearest_neighbours_Å": {"Hf–Fe": 2.69, "Hf–Ir": 2.82}, "neighbours": {"Hf1": "8 Fe at 2.73 Å and 6 Hf (2 at 3.13 and 4 at 3.15 Å)", "Hf2": "8 Fe (4 at 2.72 and 4 at 2.76 Å) and 6 Hf (1 at 3.13, 1 at 3.14 and 4 at 3.15 Å)", "Hf3": "4 Fe at 2.69 Å, 4 Ir at 2.82 Å and 6 Hf (1 at 3.14, 4 at 3.15 and 1 at 3.44 Å)", "Fe1": "8 Hf (4 at 2.72 and 4 at 2.73 Å) and 6 Fe (4 at 3.15, 1 at 3.16 and 1 at 3.19 Å)", "Fe2": "8 Hf (4 at 2.69 and 4 at 2.76 Å), 5 Fe (4 at 3.15 and 1 at 3.19 Å) and 1 Ir at 3.22 Å", "Ir": "8 Hf at 2.82 Å, 4 Ir at 3.15 Å and 2 Fe at 3.22 Å"}, "lowest_mixture_of_other_formulas": [{"formula": "HfFe2", "space_group": "Fd-3m", "share_of_atoms": 0.6, "formation_energy_eV_per_atom": -0.256, "structure_is_from": "the Materials Project"}, {"formula": "Hf2Ir", "space_group": "Pnma", "share_of_atoms": 0.3, "formation_energy_eV_per_atom": -0.812, "structure_is_from": "OQMD"}, {"formula": "Hf", "share_of_atoms": 0.1}], "energy_above_that_mixture_meV_per_atom": 77}, "structure": {"cell": {"a": 3.154, "c": 15.979}, "sites": [["Hf", "1a", 0, 0, 0], ["Hf", "2g", 0, 0, 0.1961], ["Hf", "2g", 0, 0, 0.3924], ["Fe", "2h", 0.5, 0.5, 0.0989], ["Fe", "2h", 0.5, 0.5, 0.2983], ["Ir", "1d", 0.5, 0.5, 0.5]], "relaxed_in": "r²SCAN", "before_relaxation": {"source": "a calculated one from the Alexandria database", "space_group": "P4/mmm", "cell": {"a": 3.17, "c": 15.856}, "sites": [["Hf", "1a", 0, 0, 0], ["Hf", "2g", 0, 0, 0.1966], ["Hf", "2g", 0, 0, 0.3926], ["Fe", "2h", 0.5, 0.5, 0.0987], ["Fe", "2h", 0.5, 0.5, 0.2976], ["Ir", "1d", 0.5, 0.5, 0.5]]}}, "notes_on_the_results": {"notes": ["In its magnetic order, a distortion strains the crystal by up to 0.8%, which is averaged out in the structure that is given."]}, "run_times": {"relaxation_and_ground_state": ["The learned potential PET-OMat, first guess at the structure, which DFT may not use (10 atoms): 11 s on 4 vCPUs (AMD EPYC).", "Our DFT code, r²SCAN single point, 14 runs (10 atoms): from 17 s (50 k-points, spin-polarised) to 1.7 min (288 k-points, spin-polarised, light settings) on 4 vCPUs (Intel Xeon), summing to 12 min.", "Our DFT code, r²SCAN single point, 29 runs (spin-polarised): from 13 s (20 atoms, 196 k-points, light settings) to 3.6 min (20 atoms, 200 k-points, light settings) on 16 vCPUs, summing to 22 min.", "Our DFT code, r²SCAN relaxation, 16 runs (spin-polarised): from 14 s (10 atoms, 288 k-points, 6 steps) to 3.2 min (20 atoms, 144 k-points, 6 steps) on 16 vCPUs, summing to 14 min.", "Our DFT code, r²SCAN single point (20 atoms, 196 k-points, spin-polarised, light settings): 23 s on 16 vCPUs (AMD EPYC).", "Our DFT code, r²SCAN single point (10 atoms, 288 k-points, spin-polarised, light settings): 2.0 min on 4 vCPUs (Intel Xeon).", "Our DFT code, r²SCAN single point with band energies (20 atoms, 288 k-points, bands at 158 k-points, spin-polarised): 3.8 min on 16 vCPUs (Intel Xeon).", "Our DFT code, r²SCAN single point with density of states (20 atoms, 72 k-points, 576-point k-mesh for the density of states, spin-polarised): 95 s on 16 vCPUs (Intel Xeon).", "Our DFT code, r²SCAN+SOC single point with density of states (20 atoms, 72 k-points, 576-point k-mesh for the density of states): 11 min on 16 vCPUs (Intel Xeon).", "Together these used 15 vCPU-hours."]}}